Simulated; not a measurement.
{"formula": "Sc5PtGa4", "space_group": "P4/mmm", "property": "optical response and colour of a metal", "method": {"name": "r²SCAN", "program": "dft", "known_error": "In our tests on 21 metals, its reflectance near 633 nm missed the measured one by 4 percentage points in the median, but by 19 to 28 in copper, TiN and AuAl₂, and in an earlier test by 38 in VN."}, "notes": ["The spectrum is that of independent particles, without local fields or spin–orbit coupling. The free electrons' damping isn't calculated, but taken as 0.1 eV. The transitions between bands are smeared by 0.1 eV, and their lifetimes, which would smooth peaks and dips, are left out.", "A reflectance is a flat surface's at normal incidence, and the colour is that of its mirror reflection in daylight. They and ε are means over polarisations. The film is free-standing and has that mean ε, and the sunlight is AM1.5G. The sphere is far smaller than the wavelength, and a value for a range is a mean over photon energy.", "The lowest plasmon is taken as the first energy at which ε₁ rises through zero with an ε₂ under 2, or under 5 if that zero is sharp. The strongest peak of energy loss can lie far higher. Over 8 eV ε₁ often grazes zero, so the plasmon can be many eV wide, and another zero could have counted. Its energy hasn't been tested against measurement."], "values": {"unscreened_plasma_energy_of_free_electrons_eV": 3.37, "least_unscreened_plasma_energy_over_polarisations_eV": 2.34, "polarisation_of_plasmon_and_onset": "across c", "lowest_plasmon_eV": 13.93, "interband_onset_eV": null, "reflectance_percent": {"450 nm": 52, "550 nm": 57, "633 nm": 57, "650 nm": 58}, "permittivity_at_633_nm": {"ε1": -2.4, "ε2": 22}, "interband_ε2": {"0.5 eV": 27, "0.75 eV": 30, "1 eV": 44, "1.25 eV": 43, "1.5 eV": 34, "2 eV": 22, "3 eV": 14, "5 eV": 10}, "plasmonic_quality_−ε1/ε2_at_633_nm": 0.11, "colour_CIELAB": {"L*": 80, "a*": -1, "b*": 4, "C*": 4}, "sunlight_absorbed_by_an_opaque_piece_percent": 41, "daylight_through_a_10_nm_film_percent": 22, "width_of_hyperbolic_range_eV": 0.0, "absorption_of_a_small_sphere_in_water_um2_per_um3": {"400 to 700 nm": 15, "700 to 1350 nm": 3.9}, "mean_interband_ε2_from_800_to_2500_nm": 37}, "structure": {"cell": {"a": 3.347, "c": 16.475}, "sites": [["Sc", "1a", 0, 0, 0], ["Sc", "2g", 0, 0, 0.2025], ["Sc", "2g", 0, 0, 0.4045], ["Pt", "1d", 0.5, 0.5, 0.5], ["Ga", "2h", 0.5, 0.5, 0.1012], ["Ga", "2h", 0.5, 0.5, 0.3029]], "relaxed_in": "r²SCAN", "starting_structure": "a calculated one from the Alexandria database"}, "ground_state": {"method": "r²SCAN", "program": "dft", "energy_above_hull_meV_per_atom": 47, "magnetic_order": "none"}, "notes_on_the_results": {"notes": ["The free electrons' plasma energy is 3.37 eV (3.8 across c and 2.3 along c). The plasmon is given for light polarised across c, where the crystal conducts best. That polarisation's ε₁ first rises through zero at 0.60 eV, but with an ε₂ of 28 that is too damped to count as a plasmon. The lowest zero that is sharp, or has little loss, is the plasmon at 13.93 eV.", "Up to 8 eV, the mean ε₂ of the transitions between bands has local peaks of 46 at 1.1 eV and 11 at 5.8 eV. For light polarised across c, the ε₂ of the transitions between bands is already over 1 at 0.3 eV, the lowest energy that is looked at, so no onset is given. A clear window, in which it stays under 1 just above the plasmon, is looked for only where the plasmon lies under 5 eV.", "The absorption of a small sphere of it in water has no strong, clear peak between 0.5 and 5 eV, but rises to 48 μm² per μm³ by 5 eV. The sphere's plasmon needs ε₁ near −3.5 and a small ε₂.", "From 4.41 eV to 4.94 eV, ε₁ is negative for one polarisation and positive for another, and that is the widest of several such stretches. But to count as hyperbolic it has to be larger in size than ε₂ in both, and no such range is 0.05 eV wide. Within that stretch it comes nearest at 4.84 eV, where ε is −0.86 + 9.6i across c and 1.3 + 11i along c."]}, "run_times": {"this_property": ["r²SCAN single point with independent-particle optics (10 atoms, 324 k-points, 162-point k-mesh for the optics, 151 bands, k·p interpolation between the k-points): 86 s on 4 vCPUs (AMD EPYC)."]}}